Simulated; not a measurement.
{"step": "W((CH3)3CN)2(N(CH3)2)2* + O* → W((CH3)3CN)2(CH3NCH2)(N(CH3)2)* + OH*", "face": "W(110)", "about": "Part of a network of reactions for the thermal atomic layer deposition of W on itself. The slab was cut from the crystal at rev-vdW-DF2's lattice (a = 3.172 Å), and is 6.7 Å thick, with its lowest 50% of atoms held. In rev-vdW-DF2's tests of this slab with Cl, CO and an adatom, a finer k-mesh than the energies' moved an energy of adsorption by up to 0.04 eV (2.1%), a wider cell (where the site was the same) by 0.010 eV (0.5%), and more held layers by 0.02 eV (0.8%), where the percentages are of those energies' mean size.", "method": "Plane-wave PAW DFT in our DFT code. rev-vdW-DF2 made the structures and vibrations, from starts that learned potentials proposed, and r²SCAN+rVV10, optB88-vdW and RPBE are single points on those structures. optB88-vdW is close kin to rev-vdW-DF2, so their agreement shows little, and RPBE has no dispersion, so it binds large fragments too weakly. A star marks what is adsorbed. Each fragment is alone in its cell on a clean face, where a film that grows is crowded and rough. Energies are electronic, with no zero-point energy unless they say so. The slab is W100, with its lowest 50 atoms held, in a cell of 1.78 nm² by 25 Å, with a dipole correction. Its k-mesh is 2×2 shifted for structures and 3×3 shifted for energies, which are extrapolated from a Gaussian smearing of 0.2 eV. Each energy had a search for lower electronic states. rev-vdW-DF2's also tested for a magnet, and the other methods have spin only where it found one. Wavenumbers are with the slab held still, so by the reduced mass the stretch of a bond to one of its atoms is too low, by up to about half where that atom is much the lighter. Reactants and products are each at their lowest found, and apart, from runs that aren't among those timed here. For a metal complex that any cycle doses, a whole silane, H2, O2, O3 and N2O, that is only among the forms in which it lands from the gas. Atoms count as bonded within 1.22 times the sum of their covalent radii plus 0.1 Å, and hollows of different stacking aren't told apart.", "search": "The learned potential PET-MAD began 18 scans and 40 guesses with the bonds half made, and refined the lowest, which it also tried at 24 other places. Another learned potential climbed from 32 copies of the lowest tops. DFT tried 2 of the lowest paths, and a lower one may exist. Moves between sites and conformers are taken to be faster than the step. One calculator jumped between all these structures, which is the likely cause of any warning on its trajectory's energy.", "known_errors": ["Against 15 barriers of small molecules on Ru, Rh, Ir and NiAl, derived from measurements (three are those of functionals that match molecular beams, one of them RPBE), the mean absolute error was 0.41 eV (46% of the mean size) in rev-vdW-DF2, 0.50 (55%) in r²SCAN+rVV10, 0.35 (39%) in optB88-vdW and 0.16 (18%) in RPBE. On average rev-vdW-DF2 put the 7 from the gas 0.56 eV (77%) too low, the 5 splittings on the surface 0.29 eV (31%) too low and the 3 recombinations 0.28 eV (22%) too high. In rev-vdW-DF2, 29 differences between them of over 0.2 eV (0.87 on average) were 58% off, and 86% had the right sign. So rev-vdW-DF2 missed our pass mark (0.2 eV and 25%, with differences under 50% off and 85% right in sign). RPBE met it. Trends between faces are barely tested. No measured case had a halogen, a precursor or a large ligand, or was on Mo or a silicide.", "In all 26 whole reactions that were checked against tabulated enthalpies (of metal halides, carbonyls and RuO₄), all four methods put the way from the gaseous precursor to the film too far uphill, by a mean 1.6 to 1.9 eV a molecule (47% to 57% of the mean size). Their spread doesn't show this error, and how it's shared among the steps is unknown.", "A random 162 steps were searched again on PET-MAD alone, about three times as hard and from another seed. In rev-vdW-DF2 its top was over 0.1 eV lower (about 14% of a typical barrier) in 24, and that much higher in 11. Only 10 of the lower ones were converged saddles that lead to the products, and those were at most 0.5 eV lower.", "As a test of the program alone, VASP made r²SCAN+rVV10 single points on the same structures for 1099 steps of smaller fragments without spin. Its barriers differed from our DFT code's by a mean 0.004 eV (0.6% of their mean size), and by at most 0.03."], "outcome": "The top is a saddle that was converged on DFT's forces, with a negative curvature along its mode. DFT relaxations from its two sides gave the structures before and after it. Those could stop at 0.05 eV/Å, so either may be a shelf and no true minimum.", "top_above_the_reactants_eV": {"r²SCAN+rVV10": 1.69, "optB88-vdW": 1.79, "RPBE": 2.0}, "reaction_energy_eV": {"rev-vdW-DF2": 0.21, "r²SCAN+rVV10": 0.11, "optB88-vdW": 0.35, "RPBE": 0.26, "range": "0.24 eV, 103% of their mean size (0.24 eV without RPBE)", "signs": "agree"}, "rates": {"about": "By transition-state theory, at kT/h over the highest in free energy of the top and the two sides, with no tunnelling, diffusion or count of equivalent paths. Where two fragments meet, a constant is per site, and is to be multiplied by both coverages. The adsorbate's atoms vibrate harmonically on a rigid slab, with imaginary modes and those under 50 cm⁻¹ raised to that, which understates the entropy of what is loosely bound.", "°C": [200, 300, 400], "forward": {"rev-vdW-DF2_zero_point_change_to_the_top_eV": -0.13, "rev-vdW-DF2_prefactor_over_the_top_at_300_°C_per_s": "4.3e+12", "log10_rate_constant_per_s": {"rev-vdW-DF2": [-3.4, -0.6, 1.4], "r²SCAN+rVV10": [-4.0, -1.1, 1.0], "optB88-vdW": [-5.1, -2.0, 0.2], "RPBE": [-7.3, -3.8, -1.3], "range": [3.9, 3.2, 2.7], "range_without_RPBE": [1.7, 1.4, 1.2]}}, "backward": {"rev-vdW-DF2_zero_point_change_to_the_top_eV": -0.06, "rev-vdW-DF2_prefactor_over_the_top_at_300_°C_per_s": "2.8e+12", "log10_rate_constant_per_s": {"rev-vdW-DF2": [-2.0, 0.5, 2.3], "r²SCAN+rVV10": [-3.7, -0.9, 1.1], "optB88-vdW": [-2.3, 0.3, 2.1], "RPBE": [-5.4, -2.3, -0.1], "range": [3.4, 2.8, 2.4], "range_without_RPBE": [1.7, 1.4, 1.2]}}}, "in_rev-vdW-DF2": {"apart": {"W((CH3)3CN)2(N(CH3)2)2*": "W to 4 W; N to 1 W (×3)", "O*": "O to 3 W", "W((CH3)3CN)2(CH3NCH2)(N(CH3)2)*": "W to 4 W; C to 3 W; N to 1 W (×3)", "OH*": "O to 3 W"}, "along_the_path": {"before": {"eV_against_the_top_on_the_structures_mesh": -1.41, "parting_C44–H47_Å": 1.11, "forming_H47–O48_Å": 2.52, "bonded": "W to 4 W; N to 1 W (×4); O to 3 W"}, "top": {"eV_against_the_top_on_the_structures_mesh": 0.0, "parting_C44–H47_Å": 1.52, "forming_H47–O48_Å": 1.21, "bonded": "W to 4 W; N to 1 W (×4); C to 1 W; H to 1 W; O to 3 W"}, "after": {"eV_against_the_top_on_the_structures_mesh": -0.81, "parting_C44–H47_Å": 2.87, "forming_H47–O48_Å": 0.98, "bonded": "W to 4 W; N to 1 W (×4); C to 3 W; O to 2 W"}}, "at_the_top": {"bonds_to_the_slab_Å": {"W1–W(s)": [2.66, 2.69, 2.85, 2.87], "N15–W(s)": [2.0], "N29–W(s)": [2.0], "N34–W(s)": [2.23], "N43–W(s)": [2.21], "C44–W(s)": [2.4], "H47–W(s)": [1.99], "O48–W(s)": [2.09, 2.1, 2.34]}, "own_bonds_Å": {"C2–C6": 1.54, "C6–C7": 1.54, "C6–C11": 1.55, "W1–N15": 2.07, "C6–N15": 1.5, "C16–C20": 1.54, "C20–C21": 1.54, "C20–C25": 1.54, "W1–N29": 2.06, "C20–N29": 1.49, "W1–N34": 2.17, "C30–N34": 1.47, "N34–C35": 1.47, "W1–N43": 2.18, "C39–N43": 1.46, "N43–C44": 1.48, "H47–O48": 1.21}, "bader_charge_e": -2.53, "bader_charges_e": {"W1": 1.33, "C2": 0.01, "C6": 0.34, "C7": 0.02, "C11": 0.01, "N15": -1.17, "C16": 0.02, "C20": 0.35, "C21": 0.01, "C25": 0.02, "N29": -1.18, "C30": 0.28, "N34": -1.12, "C35": 0.28, "C39": 0.3, "N43": -1.11, "C44": -0.07, "O48": -1.14}, "work_function_eV": {"clean": 5.04, "with_it": 3.67}, "d_band_centre_of_the_bonded_atoms_when_clean_eV": 0.01, "largest_move_of_a_slab_atom_Å": 0.35, "wavenumbers_cm-1": "1253i 39 58 68 82 89 90 107 117 127 134 176 177 181 188 201 203 205 218 233 240 241 247 259 265 273 282 288 289 293 301 329 334 335 349 352 362 366 380 408 412 430 451 492 496 506 510 521 529 541 548 564 613 763 770 877 882 884 885 890 897 901 905 929 935 976 987 989 1002 1002 1003 1048 1060 1078 1109 1112 1115 1130 1136 1160 1169 1170 1173 1186 1189 1218 1313 1317 1326 1328 1352 1355 1358 1361 1380 1383 1387 1389 1392 1395 1401 1406 1411 1416 1422 1429 1434 1436 1438 1443 1452 1458 1468 1478 1585 2817 2828 2832 2839 2848 2855 2855 2865 2872 2890 2891 2902 2920 2922 2927 2939 2976 2979 2983 2987 2991 2991 2996 3000 3036 3063 3063 3076 3137"}}, "notes": ["Whatever has over nine atoms other than H is in a wider cell than the rest. Each energy is taken against its own cell's clean slab."], "run_times": ["a search for a fragment's poses with the learned potential PET-MAD (147 atoms): 3,615 s on 16 vCPUs (Intel Xeon).", "a search for a step's saddles with the learned potential PET-MAD (148 atoms): 2,946 s on 16 vCPUs (Intel Xeon).", "rev-vdW-DF2 search for a saddle and its ends in our DFT code, with the learned potential PET-MAD choosing the steps, 2 runs (148 atoms): 931 to 2,207 s each on 16 vCPUs (AMD EPYC, Intel Xeon).", "rev-vdW-DF2 relaxation of a slab in our DFT code (100 atoms): 89 s on 16 vCPUs (AMD EPYC).", "rev-vdW-DF2 single point on a slab in our DFT code, with a search for lower electronic states, 3 runs (100 to 148 atoms): 66 to 1,211 s each on 16 vCPUs (AMD EPYC, Intel Xeon).", "r²SCAN+rVV10 single point on a slab in our DFT code, with a search for lower electronic states, 2 runs (100 to 148 atoms): 385 to 406 s each on 16 vCPUs (AMD EPYC).", "optB88-vdW single point on a slab in our DFT code, with a search for lower electronic states, 2 runs (100 to 148 atoms): 130 to 199 s each on 16 vCPUs (AMD EPYC).", "RPBE single point on a slab in our DFT code, with a search for lower electronic states, 2 runs (100 to 148 atoms): 159 to 412 s each on 16 vCPUs (Intel Xeon).", "searches for saddles and their ends with a learned potential, and not DFT (148 atoms): 30 s on one shared H100.", "rev-vdW-DF2 force constants of an adsorbate by finite differences in our DFT code, 8 runs (148 atoms): 1,460 to 4,825 s each on 16 vCPUs (AMD EPYC, Intel Xeon)."]}